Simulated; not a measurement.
{"formula": "Ba2AuZnSn2", "space_group": "P-6m2", "property": "Mössbauer parameters", "of": {"nucleus": "119Sn"}, "method": {"name": "r²SCAN", "program": "dft", "known_error": "In our tests its isomer shifts missed 27 measured ones by 0.12 mm/s on average, and its splittings were typically a quarter off, and too large for tin(II)."}, "notes": ["The parameters are for atoms at rest. Velocities are for the γ ray of 23.87 keV. The splitting has the sign of eQVzz, for the excited level's tabulated quadrupole moment Q of −132 mb (Stone, IAEA, INDC(NDS)-0833, 2021). A site's number counts its element's sites in the structure's order.", "The isomer shift is against CaSnO₃ or SnO₂, from the density at the nucleus by a straight line that is fitted to the measured shifts of 27 sites. How well it ranks similar crystals hasn't been tested.", "Spin–orbit coupling is left out, which can move the gradients at and beside Au and Sn. In our tests it moved some heavy elements' by next to nothing, and Bi's in Bi₂Se₃ by over half."], "values": {"sites": {"Sn1": {"isomer_shift_mm_per_s": 1.87, "quadrupole_splitting_mm_per_s": 0.92, "Vzz_1e21_V_per_m2": -11.1, "asymmetry": 0, "Vzz_axis": "along c"}, "Sn2": {"isomer_shift_mm_per_s": 1.89, "quadrupole_splitting_mm_per_s": 1.1, "Vzz_1e21_V_per_m2": -13.3, "asymmetry": 0, "Vzz_axis": "along c"}}, "mean_isomer_shift_mm_per_s": 1.88}, "structure": {"cell": {"a": 4.697, "c": 10.073}, "sites": [["Ba", "2g", 0, 0, 0.2449], ["Au", "1c", "1/3", "2/3", 0], ["Zn", "1f", "2/3", "1/3", 0.5], ["Sn", "1d", "1/3", "2/3", 0.5], ["Sn", "1e", "2/3", "1/3", 0]], "relaxed_in": "r²SCAN", "starting_structure": "a calculated one from the Open Quantum Materials Database"}, "ground_state": {"method": "r²SCAN", "program": "dft", "energy_above_hull_meV_per_atom": 11, "magnetic_order": "none"}, "notes_on_the_results": {"notes": ["At Sn2, a coarser mesh of k-points changes the quadrupole splitting by 0.12 mm/s.", "By Löwdin's projections, Sn1's valence shell holds 1.52 s and 3.60 p electrons, of which the p orbital along the axis of Vzz holds 1.29 electrons, and the two across it 1.16 each on average; Sn2's valence shell holds 1.46 s and 3.18 p electrons, of which the p orbital along the axis of Vzz holds 1.21 electrons, and the two across it 0.99 each on average. These counts move charge from anions to cations, so they compare only between sites with like neighbours, and to about 0.03 electron. In our tests such counts followed large changes of a gradient, but not always those of about 10%. In a few test crystals an s electron was worth about +3.6 mm/s of shift, and a p electron −0.4."]}, "run_times": {"this_property": ["r²SCAN single point with electric field gradients (6 atoms, 2,400 k-points): 16 s on 16 vCPUs (AMD EPYC).", "r²SCAN single point with electric field gradients (6 atoms, 1,372 k-points): 34 s on 4 vCPUs (AMD EPYC).", "r²SCAN single point (6 atoms, 605 k-points): 26 s on 4 vCPUs (AMD EPYC).", "Together these used 8.3 vCPU-minutes."]}}